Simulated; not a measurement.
{"formula": "CeCuSb2", "space_group": "P4/nmm", "property": "a calculation that gave no result", "of": {"calculation": "magnetocrystalline anisotropy", "settings": {"functional": "r2SCAN", "self-consistent": false}}, "method": {"name": "magnetocrystalline anisotropy, for the crystal as relaxed in r²SCAN", "program": "dft"}, "notes": ["The remaining notes are on the crystal's structure and ground state.", "r²SCAN leaves the 4f electron of trivalent Ce at the Fermi level, which can make an insulator a metal. A partly filled 4f shell has several states in r²SCAN, and a calculation can end in one that is up to 0.1 eV per atom above the lowest.", "r²SCAN can give a metal moments that are too large, or that the real one lacks, and can choose the wrong order."], "caution": "The crystal's structure or ground state is in some doubt; see the notes after the results.", "structure": {"origin_choice": 2, "cell": {"a": 4.358, "c": 10.228}, "sites": [["Ce", "2c", 0.25, 0.25, 0.2495], ["Cu", "2a", 0.75, 0.25, 0], ["Sb", "2b", 0.75, 0.25, 0.5], ["Sb", "2c", 0.25, 0.25, 0.8511]], "relaxed_in": "r²SCAN", "starting_structure": "a calculated one from the Materials Project"}, "ground_state": {"method": "r²SCAN", "program": "dft", "energy_above_hull_meV_per_atom": 0, "magnetic_order": "antiferromagnetic", "kind_of_order_is_decided_in_this_method": false}, "notes_on_the_results": {"notes": ["The anisotropy is not settled, since the spins' response to spin–orbit coupling could not be solved.", "The remaining notes are on the crystal's structure and ground state.", "The magnetic order is undecided, since the lowest states are too close to rank with confidence.", "An earlier run with moments ended about 31 meV per atom below the ground state that is given, in a state of the electrons that the final runs didn't find again. So the crystal's energy is probably too high by about that, and the differences between its magnetic orders are in doubt."]}, "run_times": {"this_calculation": ["r²SCAN single point with force-theorem magnetic anisotropy, stopped by an error (16 atoms, 108 k-points, spin-polarised): 2.6 min on 16 vCPUs (AMD EPYC)."]}}